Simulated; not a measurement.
{"formula": "Li2CdSb", "space_group": "Fm-3m", "property": "Mössbauer parameters", "of": {"nucleus": "121Sb"}, "method": {"name": "r²SCAN", "program": "dft", "known_error": "In our tests its isomer shifts missed 16 measured ones by 0.5 mm/s on average, and its quadrupole couplings missed 83 measured ones of various elements, three of them Sb's, by 10% in the median."}, "notes": ["The parameters are for atoms at rest. Velocities are for the γ ray of 37.13 keV.", "The isomer shift is against InSb, from the density at the nucleus by a straight line that is fitted to the measured shifts of 16 sites. In our tests that line put InSb itself at +0.47 mm/s, and not at zero. How well it ranks similar crystals hasn't been tested.", "The values leave out spin–orbit coupling."], "values": {"sites": {"Sb": {"isomer_shift_mm_per_s": -0.21, "quadrupole_coupling_mm_per_s": 0}}}, "structure": {"cell": {"a": 6.766}, "sites": [["Li", "8c", 0.25, 0.25, 0.25], ["Cd", "4a", 0, 0, 0], ["Sb", "4b", 0.5, 0.5, 0.5]], "relaxed_in": "r²SCAN", "starting_structure": "a calculated one from the Materials Project"}, "ground_state": {"method": "r²SCAN", "program": "dft", "energy_above_hull_meV_per_atom": 112, "magnetic_order": "none"}, "notes_on_the_results": {"notes": ["By Löwdin's projections, Sb's valence shell holds 1.73 s and 4.56 p electrons. These counts move charge from anions to cations, so they compare only between sites with like neighbours, and to about 0.03 electron. In a few test crystals an s electron was worth about −19 mm/s of shift, and a p electron +1."]}, "run_times": {"this_property": ["r²SCAN single point with electric field gradients, 2 runs (4 atoms): 9 s (17×17×17 k-mesh) and 17 s (23×23×23 k-mesh) on 4 vCPUs (AMD EPYC).", "r²SCAN single point (4 atoms, 14×14×14 k-mesh): 8 s on 4 vCPUs (AMD EPYC).", "Together these used 2.3 vCPU-minutes."]}}